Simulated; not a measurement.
{"formula": "Y6ZnSb2", "space_group": "P-62m", "property": "orbital make-up of the electronic states", "method": {"name": "r²SCAN+rVV10, with Löwdin's projections of the states", "program": "our DFT code", "known_error": "In our tests on 61 crystals, our DFT code and VASP agreed within 0.05 eV on a centre and 1 point on a share nine times in ten, but another choice of orbitals often changes a share by 10 to 60% of itself, and typically moves a centre by 0.1 eV, or by 0.3 for an early metal's d and 0.7 for a metal's p."}, "notes": ["Our DFT code projects the states on free atoms' orbitals, made orthogonal by Löwdin's method, and our own script averages over energy, so counts and shares are approximate.", "A shell's centre is the mean energy of the middle 80% of its filled states, over all its element's atoms, and its marks are the means around their 10% and 90% points. Its count includes its share of the bonds, so a formally empty shell has one too.", "In our tests against measurement (in arXiv:1505.05245 and arXiv:2007.11150), r²SCAN put the d states of Zn and Cd 1.6 to 3.2 eV too high.", "Energies are from the Fermi level, and states are counted down to −17 eV. A shell may have gaps between its marks, so its centre is a mean and needn't be a level. Weight in a distant band can pull a mark far out, and the centre too.", "Densities of states are of both spins, and are converged to about 5%, except beside narrow peaks and in dips. Those at the Fermi level are averaged over about 0.1 eV, so beside a steep edge they take in its tail.", "The rest of the states lies in shells that aren't named, such as most elements' outer s, or in no orbital, as between the atoms. Most metals' empty p shells aren't projected on, so their neighbours' counts and shares take in part of that weight.", "The d shell of Y is wide enough to take in part of the neighbours' states, so its weight in the filled states and at the Fermi level can be too high.", "These states are calculated without spin–orbit coupling, which would split Sb 5p.", "The remaining notes are on the crystal's structure and ground state.", "r²SCAN+rVV10 can give a metal moments that are too large, or that the real one lacks, and can choose the wrong order."], "values": {"filled_shells": {"Y 4d": {"electrons_per_atom": 2.2, "centre_eV": -1.73, "lower_mark_eV": -5.0, "upper_mark_eV": -0.4}, "Zn 3d": {"electrons_per_atom": 9.9, "centre_eV": -7.03, "lower_mark_eV": -7.1, "upper_mark_eV": -6.9}, "Sb 5s": {"electrons_per_atom": 1.5, "centre_eV": -9.98, "lower_mark_eV": -10.3, "upper_mark_eV": -8.9}, "Sb 5p": {"electrons_per_atom": 3.9, "centre_eV": -3.25, "lower_mark_eV": -4.4, "upper_mark_eV": -1.7}}, "states_at_the_fermi_level_per_eV_per_atom": 0.38, "mean_states_per_eV_per_atom_in_ranges_from_the_fermi_level": {"−1.5 to 0 eV": 0.71, "−0.3 to 0 eV": 0.4, "0 to 0.3 eV": 0.78, "0 to 1.5 eV": 0.86}, "shares_at_the_fermi_level_percent": {"Y 4d": 87, "Sb 5p": 4, "the rest": 9}, "states_at_the_fermi_level_per_eV_per_atom_of_its_element": {"Y 4d": 0.5, "Zn 3d": 0.011, "Sb 5s": 0.004, "Sb 5p": 0.062}}, "structure": {"cell": {"a": 8.203, "c": 4.271}, "sites": [["Y", "3f", 0.4104, 0, 0], ["Y", "3g", 0.7572, 0, 0.5], ["Zn", "1a", 0, 0, 0], ["Sb", "2d", "1/3", "2/3", 0.5]], "relaxed_in": "r²SCAN+rVV10", "starting_structure": "a calculated one from the Alexandria database"}, "ground_state": {"method": "r²SCAN+rVV10", "program": "our DFT code", "energy_above_hull_meV_per_atom": 0, "magnetic_order": "ferromagnetic"}, "notes_on_the_results": {"notes": ["Within 1.5 eV of the Fermi level the density of states, per eV and atom and averaged over about 0.1 eV, is highest (1.25) at −0.95 eV. It stays above half of that from −1.33 to −0.68 eV. Within 1.5 eV of the Fermi level it is lowest (0.36) at −0.05 eV."]}, "run_times": {"this_property": ["Our DFT code, r²SCAN+rVV10 single point with density of states (9 atoms, 200 k-points, 1,500-point k-mesh for the density of states, spin-polarised): 64 s on 16 vCPUs (AMD EPYC)."]}}